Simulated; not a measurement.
{"formula": "NaSi3BO8", "space_group": "P-1", "property": "elastic stiffness", "method": {"name": "r²SCAN, from the stresses under strains of about 1% with the atoms relaxed, at 0 K", "program": "dft", "known_error": "In our tests of r²SCAN on semiconductors and insulators without moments, the bulk modulus was typically 6% from the measured one (167 crystals), and the shear modulus 4%, mostly too high (57)."}, "notes": ["The constants are the independent ones, in Voigt's notation, with x along a and y in the plane of a and b.", "The first three moduli are a polycrystal's, as Hill's means of Reuss's and Voigt's bounds, and they give the sound speeds and the Debye temperature. The hydrostatic bulk modulus is a single crystal's, in the limit of zero pressure. The minimum conductivity is Cahill's estimate of what vibrations alone would carry in the same solid fully disordered, at high temperature, and isn't the crystal's.", "An elastically stable crystal can still have unstable vibrations.", "The remaining notes are on the crystal's structure and ground state.", "The gap in r²SCAN is typically 20 to 30% too narrow, by our tests."], "values": {"bulk_modulus_GPa": 76.4, "shear_modulus_GPa": 50.5, "young_modulus_GPa": 124, "poisson_ratio": 0.23, "elastically_stable": true, "elastic_constants_GPa": {"C11": 229, "C12": 13.5, "C13": 50.7, "C22": 174, "C23": 45.8, "C33": 119, "C44": 60.1, "C55": 40.4, "C66": 39.5, "C14": 0.5, "C15": 14.8, "C16": 8.0, "C24": -33.7, "C25": 6.2, "C26": -12.8, "C34": -21.7, "C35": 6.5, "C36": 6.0, "C45": 0.0, "C46": 7.7, "C56": -4.1}, "density_g_per_cm3": 2.78, "hydrostatic_bulk_modulus_GPa": 70.4, "bulk_modulus_bounds_GPa": [70.4, 82.4], "shear_modulus_bounds_GPa": [45.6, 55.5], "universal_anisotropy_index": 1.2, "bulk_over_shear_modulus": 1.51, "young_moduli_along_x_y_z_GPa": [201, 141, 91.6], "linear_compressibilities_along_x_y_z_per_TPa": [2.87, 4.83, 6.49], "longitudinal_sound_speed_km_per_s": 7.2, "transverse_sound_speed_km_per_s": 4.27, "mean_sound_speed_km_per_s": 4.72, "debye_temperature_K": 627, "minimum_lattice_thermal_conductivity_W_per_m_K": 1.7}, "measured": ["Measured: bulk modulus 68.7 GPa (triclinic feldspar, B ordered in T1o, high-pressure powder X-ray diffraction).", "Measured: density 2.78 g/cm³ (reedmergnerite).", "Measured: density 2.77 g/cm³ (reedmergnerite, from X-ray cell).", "Measured: density 2.77 g/cm³ (reedmergnerite, calculated from unit cell, X-ray)."], "structure": {"cell": {"a": 6.818, "b": 7.194, "c": 7.441, "alpha": 115.37, "beta": 100.68, "gamma": 107.03}, "sites": [["Na", "2i", 0.1322, 0.2629, 0.2483], ["Si", "2i", 0.2096, 0.8161, 0.1964], ["Si", "2i", 0.3192, 0.8028, 0.6009], ["Si", "2i", 0.3541, 0.5471, 0.8192], ["B", "2i", 0.2216, 0.173, 0.8523], ["O", "2i", 0.0035, 0.143, 0.8722], ["O", "2i", 0.2035, 0.7085, 0.3491], ["O", "2i", 0.2119, 0.9427, 0.7492], ["O", "2i", 0.2349, 0.6506, 0.982], ["O", "2i", 0.2721, 0.2801, 0.7303], ["O", "2i", 0.2748, 0.571, 0.6101], ["O", "2i", 0.3827, 0.3103, 0.0735], ["O", "2i", 0.4181, 0.0619, 0.3256]], "relaxed_in": "r²SCAN", "starting_structure": "a measured one from the Crystallography Open Database"}, "ground_state": {"method": "r²SCAN", "program": "dft", "energy_above_hull_meV_per_atom": 0, "magnetic_order": "none"}, "run_times": {"this_property": ["r²SCAN relaxation in a fixed cell for the elastic constants, 13 runs (26 atoms, 64 k-points): from 12 s (3 steps) to 66 s (5 steps) on 16 vCPUs, summing to 6.0 min."]}}